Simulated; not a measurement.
{"material": "amorphous Hf₉₀Al₁₀ oxynitride with 14% N", "nominal_atomic_percent": {"Al": 3.54, "Hf": 31.89, "N": 9.04, "O": 55.53}, "how_its_cells_were_made": "The learned potential PET-MAD-S 1.6 cooled 6 melts of about 99 atoms (starting temperature 4400 to 4500 K) at 97 to 99 K/ps, with its pressure corrected to DFT's, to 45% of their starting temperature, and then to 300 K in a few ps. VASP, in r²SCAN+rVV10 without spin, then relaxed each glass's atoms and volume at 0 K. Springs kept the hot anions from pairing. So fast a quench leaves more disorder than a real glass has, and the composition may really crystallise or unmix.", "cell": "Number 4 of 6. One cell's values scatter about the glass's.", "atoms_in_the_cell": {"Al": 3, "Hf": 32, "N": 9, "O": 55}, "structure": {"method": "A learned potential's quench, last relaxed in r²SCAN+rVV10 by our DFT code.", "cubic_cell_side_angstrom": 10.663, "positions_angstrom": {"Al": [[7.16, 5.56, 4.45], [0.36, 4.29, 7.93], [3.78, 6.49, 1.19]], "Hf": [[0.77, 2.36, 5.05], [5.03, 10.4, 7.6], [2.73, 9.67, 2.14], [1.64, 4.45, 2.01], [1.71, 7.44, 6.99], [10.32, 7.42, 1.48], [5.78, 3.89, 7.31], [4.8, 8.83, 10.37], [7.8, 7.09, 6.61], [4.85, 7.08, 7.22], [4.85, 2.04, 5.11], [2.49, 10.2, 5.51], [6.35, 0.53, 1.95], [5.81, 3.99, 2.04], [8.99, 4.63, 1.95], [8.31, 2.31, 4.43], [7.83, 9.84, 9.16], [3.31, 5.12, 9.53], [1.1, 10.09, 9.95], [7.22, 8.06, 1.8], [6.82, 5.5, 9.91], [10.08, 0.09, 2.44], [9.88, 7.27, 9.0], [10.48, 5.67, 4.76], [8.31, 2.01, 8.08], [3.69, 1.39, 0.06], [4.87, 7.94, 3.78], [0.57, 2.54, 10.31], [6.87, 10.06, 5.01], [9.91, 10.28, 6.49], [3.3, 5.0, 4.72], [2.84, 2.2, 7.67]], "N": [[0.08, 5.81, 2.73], [7.62, 4.05, 3.39], [4.28, 8.14, 1.78], [6.33, 9.37, 3.2], [1.9, 1.34, 9.36], [8.7, 6.58, 4.93], [2.96, 10.0, 0.03], [6.41, 5.6, 6.25], [5.81, 8.59, 8.44]], "O": [[3.02, 6.07, 7.73], [3.34, 5.64, 2.79], [1.3, 3.34, 6.78], [10.38, 6.24, 10.54], [1.26, 10.58, 3.37], [1.5, 4.19, 9.25], [6.3, 8.26, 5.76], [3.04, 0.18, 7.4], [5.28, 5.49, 8.6], [0.94, 8.96, 1.22], [4.98, 0.31, 9.52], [3.8, 7.15, 10.02], [1.74, 3.82, 3.95], [8.47, 6.52, 1.59], [4.75, 3.61, 3.76], [9.71, 0.19, 8.42], [2.34, 2.83, 0.92], [6.9, 2.83, 5.96], [3.17, 8.96, 4.04], [6.66, 9.71, 0.53], [8.92, 8.6, 7.48], [0.04, 5.99, 7.44], [10.53, 3.57, 1.27], [2.86, 1.62, 5.11], [8.83, 10.3, 4.74], [3.41, 8.53, 6.79], [3.97, 3.17, 9.13], [2.28, 5.7, 0.58], [4.13, 0.48, 2.0], [5.54, 2.29, 1.15], [1.68, 6.21, 5.34], [8.13, 6.29, 8.59], [9.92, 3.14, 8.75], [0.03, 0.72, 0.59], [9.19, 8.7, 10.23], [4.28, 6.63, 5.23], [0.95, 8.39, 8.7], [7.16, 0.1, 7.22], [6.26, 6.48, 3.14], [7.18, 3.61, 8.69], [4.85, 10.58, 5.47], [7.75, 1.04, 9.7], [6.46, 1.28, 4.01], [0.8, 8.92, 5.93], [7.46, 4.28, 0.7], [9.1, 8.93, 2.27], [9.27, 1.69, 6.23], [4.88, 5.09, 0.59], [0.89, 0.69, 6.16], [6.43, 7.24, 0.12], [4.93, 1.84, 7.19], [3.97, 3.8, 6.22], [8.23, 1.08, 2.28], [10.15, 1.83, 3.59], [9.87, 3.85, 5.06]]}}, "density": {"method": "The volume that VASP's r²SCAN+rVV10 gave after the learned potential's quench.", "known_error": "It was 4% from the measured density (root mean square) in 45 oxide glasses and dense films.", "g_per_cm3": 9.31}, "thermal_conductivity": {"method": "Calculated by the harmonic theory of Allen and Feldman, in r²SCAN+rVV10 without spin, by our plane-wave PAW DFT code. That relaxed the cell's atoms again at its volume, to 0.003 eV/Å, and found its force constants by perturbation theory, at 500 eV and Γ. They were interpolated to 4×4×4 wavevectors, with the long-ranged forces of the Born charges. A mode's diffusivity sums its couplings to the others by the heat flux, and we gave that sum's delta function a Gaussian's standard deviation of 1.2 meV, which is four spacings of the lower half of the modes. The modes have Bose–Einstein statistics, and the structure is frozen at every temperature. Anharmonicity, the long free paths of sound waves, any electrons' heat and a film's interfaces are left out.", "known_error": "It usually reads low, and it failed its check on films. For about 55 bulk oxide glasses at room temperature, it gave a median 0.8 of the measured value, and 0.65 to 1.1 for eight in ten. About a quarter of those were measured as diffusivities, which we multiplied by our own heat capacities. For 19 oxide and nitride films the median was 0.8 too, but that range was 0.5 to 1.6, and it predicted the changes between one laboratory's films no better than assuming none. In–Zn and In–Ga–Zn oxides read 0.45 to 0.75, and no oxide of Hf or Zr could be checked. Other temperatures are nearly unchecked, and the cold values can be much lower still, as Si₃N₄'s was at 100 K.", "at_300_k_w_per_m_k": 0.776, "along_x_y_and_z_at_300_k_w_per_m_k": [0.808, 0.788, 0.733], "by_temperature_w_per_m_k": {"100 K": 0.386, "150 K": 0.524, "200 K": 0.633, "250 K": 0.715, "300 K": 0.776, "400 K": 0.854, "500 K": 0.899, "600 K": 0.925}}, "dielectric_response": {"method": "Perturbation theory in r²SCAN+rVV10 by our DFT code, on a shifted 2×2×2 mesh, with the ions' part from the harmonic modes at Γ. One soft mode can dominate that part in a cell.", "known_error": "These weren't themselves checked against measurements. In 356 oxide cells both constants were a median 2% above those of a method in VASP, whose static constant erred by about 25% against measured oxides. That one was 1.6 to 1.8 times too high for five of nine films with much La or Zr, and only 0.4 to 0.6 of the four highest measured constants, those of Nb₂O₅, SrTa₂O₆, LaLuO₃ and a bismuth borate.", "electronic_dielectric_constant": 4.73, "static_dielectric_constant": 22.5, "mean_born_charges_e": {"Al": 2.84, "Hf": 4.94, "N": -3.03, "O": -2.53}}, "run_times": ["r²SCAN+rVV10 relaxation, perturbation theory with a field and Allen–Feldman sums in our DFT code (99 atoms): 905 s on 16 vCPUs (AMD EPYC)."]}